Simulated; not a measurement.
{"formula": "TlGeICl2", "space_group": "Cm", "property": "Bader charges", "method": {"name": "r²SCAN+rVV10, with Bader's analysis of the density", "program": "our DFT code", "known_error": "In our tests on over 100 crystals, our DFT code's and VASP's mean charges of an element differed by 0.01 e in the median, and by about 0.3 e at most, in perchlorates, where our DFT code's match a calculation with all the electrons."}, "notes": ["A Bader charge is not an oxidation state: in a salt it's usually smaller, and in an alloy it also counts how the atoms share the space.", "Our own script averages the atoms' charges, and gives any maximum of the density on a bond between two like atoms of a non-metal or metalloid to those atoms.", "The values leave out spin–orbit coupling.", "The remaining notes are on the crystal's structure and ground state.", "Without spin–orbit coupling, the gap in r²SCAN+rVV10 of a halide of Tl or Pb is typically about 10% too narrow."], "caution": "The crystal's structure or ground state is in some doubt; see the notes after the results.", "structure": {"cell": {"a": 7.579, "b": 7.351, "c": 5.969, "beta": 93.04}, "sites": [["Tl", "2a", 0, 0, 0], ["Ge", "2a", 0.5057, 0, 0.6282], ["I", "2a", 0.4775, 0, 0.1494], ["Cl", "4b", 0.2164, 0.263, 0.66]], "relaxed_in": "r²SCAN+rVV10", "starting_structure": "a calculated one, made by putting other elements into a structure from the Materials Project or the Crystallography Open Database and relaxing it with the learned potential PET-OMat"}, "values": {"mean_charges_e": {"Tl": 0.75, "Ge": 1.03, "I": -0.48, "Cl": -0.65}, "mean_basin_volumes_Å3": {"Tl": 35.5, "Ge": 17.2, "I": 48.1, "Cl": 31.1}}, "ground_state": {"method": "r²SCAN+rVV10", "program": "our DFT code", "energy_above_hull_meV_per_atom": 48, "magnetic_order": "none"}, "notes_on_the_results": {"notes": ["The remaining notes are on the crystal's structure and ground state.", "The crystal's strongest bonds, judged by their lengths, formed layers before its relaxation, and now form a three-dimensional network."]}, "run_times": {"this_property": ["Our DFT code, r²SCAN+rVV10 single point with Bader charges (5 atoms, 240 k-points): 21 s on 4 vCPUs (Intel Xeon)."]}}